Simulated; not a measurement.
{"formula": "Zn3P2", "space_group": "P4_2/nmc", "property": "effective masses", "method": {"name": "r²SCAN without spin–orbit coupling or phonons, as the bare bands' conductivity masses, averaged over each edge's carriers at 300 K", "program": "Our DFT code and BoltzTraP2 26.3.1"}, "notes": ["A carrier's mass is the harmonic mean over directions.", "The distance to the next band is the least at one k-point, among the states within 0.1 eV of the edge.", "Spin–orbit coupling splits a degenerate valence top, and can make the holes' density-of-states mass lighter."], "caution": "Some of these results are doubtful; see the notes after them.", "values": {"electron_mass_mₑ": 0.21, "electron_masses_by_direction_mₑ": {"in the ab plane": 0.19, "along c": 0.26}, "electron_density_of_states_mass_mₑ": 0.2, "effective_density_of_conduction_states_at_300_K_per_cm3": 2.3e+18, "conduction_bottom_at": "Γ", "distance_to_the_next_conduction_band_eV": 0.05, "hole_mass_mₑ": 0.43, "hole_masses_by_direction_mₑ": {"in the ab plane": 0.43, "along c": 0.42}, "hole_density_of_states_mass_mₑ": 1.4, "effective_density_of_valence_states_at_300_K_per_cm3": 4.1e+19, "valence_top_at": "Γ", "distance_to_the_next_valence_band_eV": 0.0}, "structure": {"origin_choice": 2, "cell": {"a": 8.03, "c": 11.336}, "sites": [["Zn", "8g", 0.25, 0.0332, 0.1352], ["Zn", "8g", 0.25, 0.5028, 0.3973], ["Zn", "8g", 0.25, 0.5335, 0.8568], ["P", "4c", 0.75, 0.25, 0.003], ["P", "4d", 0.25, 0.25, 0.4958], ["P", "8f", 0.0038, 0.9962, 0.25]], "relaxed_in": "r²SCAN", "starting_structure": "a measured one from the Crystallography Open Database"}, "ground_state": {"method": "r²SCAN", "program": "our DFT code", "energy_above_hull_meV_per_atom": 0, "magnetic_order": "none"}, "notes_on_the_results": {"notes": ["Two bands meet at the valence top.", "The gap of these bands, 0.68 eV, is well under HSE06's with spin–orbit coupling, 1.19, so a light band's mass is probably too light.", "The remaining notes are on the crystal's structure and ground state.", "Only estimates put some other structures of this formula higher, so one may still be lower. They rest partly on a stored DFT result in ABINIT's r²SCAN, shifted by a fit to the scale of our DFT code's r²SCAN, and partly on a structure that a learned potential relaxed, and DFT didn't.", "At its size, the gap in r²SCAN is typically 20 to 40% too narrow, by our tests, and can be under half the real one."], "on_the_method": {"known_error": "These bands' gap is far from HSE06's, which our tests don't cover, and a light band's mass can then be off by a factor of two or more."}}, "run_times": {"this_property": ["Our DFT code, r²SCAN single point with band energies, 6 runs (40 atoms, 36 k-points): from 16 s (bands at 16 k-points) to 2.6 min (bands at 320 k-points) on 16 vCPUs (AMD EPYC), summing to 9.9 min.", "BoltzTraP2, band interpolation and Boltzmann transport (40 atoms, 7 bands, 545 irreducible k-points): 5 s on 4 vCPUs (AMD EPYC).", "Together these used 2.6 vCPU-hours."]}}